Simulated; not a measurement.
{"formula": "YRhZn3", "space_group": "P2_1/m", "property": "electric field gradients and quadrupole couplings", "method": {"name": "r²SCAN", "program": "dft", "known_error": "In our tests on 74 crystals, 83 quadrupole couplings of various elements lay typically 10% from the measured ones, and within 25% four times in five, though small ones can be far off."}, "notes": ["The gradients are for atoms at rest. Vzz is the tensor's principal value of largest size. A coupling is the size of eQVzz/h, for the isotope's tabulated quadrupole moment Q (Stone, IAEA, INDC(NDS)-0833, 2021). A site's number counts its element's sites in the structure's order."], "caution": "Some of these results are doubtful; see the notes after them.", "values": {"sites": {"Y": {"Vzz_1e21_V_per_m2": 5.54, "asymmetry": 0.86}, "Rh": {"Vzz_1e21_V_per_m2": -3.11, "asymmetry": 0.45}, "Zn1": {"Vzz_1e21_V_per_m2": -5.13, "asymmetry": 0.27, "Vzz_axis": "at 15° to its shortest bond (to Rh)", "isotope": "67Zn", "quadrupole_coupling_size_MHz": 15.1, "highest_NQR_line_MHz": 4.47}, "Zn2": {"Vzz_1e21_V_per_m2": 3.82, "asymmetry": 0.43, "Vzz_axis": "at 55° to its shortest bond (to Zn)", "isotope": "67Zn", "quadrupole_coupling_size_MHz": 11.3, "highest_NQR_line_MHz": 3.26}}}, "structure": {"cell": {"a": 5.356, "b": 5.32, "c": 5.941, "beta": 92.69}, "sites": [["Y", "2e", 0.1446, 0.25, 0.1835], ["Rh", "2e", 0.9088, 0.25, 0.639], ["Zn", "2e", 0.6228, 0.25, 0.9555], ["Zn", "4f", 0.3346, 0.0098, 0.6639]], "relaxed_in": "r²SCAN", "starting_structure": "a calculated one from the Alexandria database"}, "ground_state": {"method": "r²SCAN", "program": "dft", "energy_above_hull_meV_per_atom": 55, "magnetic_order": "none"}, "notes_on_the_results": {"notes": ["At Y and Rh, a coarser mesh of k-points may change the gradient by up to a quarter, or by 0.04 × 10²¹ V/m² where it is small.", "Where the asymmetry is near 1, Vzz's sign and axis say little."]}, "run_times": {"this_property": ["r²SCAN single point with electric field gradients, 2 runs (10 atoms): 22 s (1,080 k-points) and 46 s (2,310 k-points) on 16 vCPUs (AMD EPYC)."]}}